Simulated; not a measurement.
{"formula": "C24H22K2O12P4", "space_group": "P-1", "property": "band gap under pressure", "method": {"name": "r²SCAN+rVV10, from cells of slightly less and more volume with the shape and atoms relaxed, at 0 K", "program": "dft", "known_error": "In our tests of r²SCAN on nine mostly stiff crystals without moments, the gap's dE/d ln V was on average 1.0 eV from the measured one and its dE/dP 7 meV per GPa, though a soft crystal's error per GPa can be many times that."}, "notes": ["The remaining notes are on the crystal's structure and ground state.", "The gap in r²SCAN+rVV10 is typically 20 to 30% too narrow, by our tests."], "caution": "Some of these results are doubtful; see the notes after them.", "values": {"gap_slope_with_pressure_meV_per_GPa": 14.5, "gap_slope_with_log_volume_eV": -0.22, "least_direct_gap_slope_with_log_volume_eV": -0.16, "hydrostatic_bulk_modulus_GPa": 15.2}, "structure": {"cell": {"a": 5.765, "b": 7.653, "c": 14.987, "alpha": 78.55, "beta": 88.96, "gamma": 86.38}, "sites": [["K", "2i", 0.2286, 0.2968, 0.0004], ["H", "2i", 0.0023, 0.0421, 0.6868], ["H", "2i", 0.0699, 0.9092, 0.1183], ["H", "2i", 0.0961, 0.5081, 0.7635], ["H", "2i", 0.1228, 0.1171, 0.5281], ["H", "2i", 0.2369, 0.5879, 0.6084], ["H", "2i", 0.2192, 0.1736, 0.4026], ["H", "2i", 0.3488, 0.6494, 0.4846], ["H", "2i", 0.3377, 0.2409, 0.2445], ["H", "2i", 0.4313, 0.5778, 0.8812], ["H", "2i", 0.4506, 0.0525, 0.8787], ["H", "2i", 0.4888, 0.7266, 0.3283], ["C", "2i", 0.0029, 0.5254, 0.291], ["C", "2i", 0.0436, 0.5232, 0.4525], ["C", "2i", 0.0771, 0.5194, 0.6202], ["C", "2i", 0.1729, 0.9947, 0.6668], ["C", "2i", 0.2082, 0.6137, 0.2711], ["C", "2i", 0.2489, 0.6125, 0.4315], ["C", "2i", 0.2427, 0.0365, 0.5764], ["C", "2i", 0.33, 0.657, 0.3425], ["C", "2i", 0.3216, 0.8934, 0.7323], ["C", "2i", 0.3905, 0.1245, 0.385], ["C", "2i", 0.458, 0.1647, 0.2945], ["C", "2i", 0.4624, 0.9776, 0.5482], ["P", "2i", 0.2354, 0.8415, 0.8494], ["P", "2i", 0.3101, 0.6696, 0.1556], ["O", "2i", -0.0106, 0.9083, 0.8611], ["O", "2i", 0.1085, 0.7892, 0.0999], ["O", "2i", 0.2599, 0.6347, 0.8836], ["O", "2i", 0.34, 0.5032, 0.1147], ["O", "2i", 0.4194, 0.916, 0.9046], ["O", "2i", 0.4695, 0.2326, 0.8464]], "relaxed_in": "r²SCAN+rVV10", "starting_structure": "a measured one from the Crystallography Open Database"}, "ground_state": {"method": "r²SCAN+rVV10", "program": "dft", "energy_above_hull_meV_per_atom": 110, "band_gap_eV": 3.25, "magnetic_order": "none"}, "notes_on_the_results": {"notes": ["With 2% less and more volume (steps of 0.02 in ln V), and the shape and atoms relaxed, the pressure changes by +0.31 and −0.30 GPa, which is a bulk modulus of 15.2 GPa. Each 1% of volume changes a by 0.51%, b by 0.31% and c by 0.13%, and the angles too.", "The r²SCAN+rVV10 gap changes by +4 meV when squeezed and by −5 meV when stretched, so dE/d ln V is −0.22 eV and dE/dP is 14.5 meV per GPa.", "The least direct gap changes by +2 meV when squeezed and by −4 meV when stretched, so its dE/d ln V is −0.16 eV and its dE/dP is 10.7 meV per GPa.", "A slope of under 1 eV in the volume is within the method's error, so even its sign is unsure."]}, "run_times": {"this_property": ["r²SCAN+rVV10 relaxation in a fixed cell, 11 runs (64 atoms, 64 k-points): from 45 s (2 steps) to 2.5 min (8 steps) on 16 vCPUs, summing to 17 min.", "r²SCAN+rVV10 single point with band energies, 3 runs (64 atoms, 18 k-points, bands at 34 k-points): 19 to 24 s each on 16 vCPUs, summing to 65 s.", "Together these used 4.9 vCPU-hours."]}}